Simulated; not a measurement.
{"material": "amorphous SiO₂/largely crystalline HfO₂ with an oxide layer of Ac", "family": "dipole layers between amorphous silica and largely crystalline hafnia", "design": {"dopant": "Ac", "codopant": null, "share": 50}, "added_cations_1e14_per_cm2": {"Ac": 7.26}, "method": "Learned potentials made this structure. NEP89 quenched the two films, and PET-MAD relaxed them, and then, with every mass set to 25 u, melted the middle of the stack at 5000 K, held it at 3200 K for 4.5 ps, cooled it to 1400 K in 9 ps and then to 100 K, and relaxed it. r²SCAN at 500 eV (PAW, Γ point, dipole correction) then relaxed it for up to 12 steps, towards 0.12 eV/Å. Atoms tagged 0 stayed where the potentials put them, and those tagged 2 moved as one body. The undoped stacks' and crystalline oxides' values were calculated beforehand in the DFT code, with the same PAW files. A threshold shift is the vacuum step of a blank, which is the same stack with a layer of HfO₂, less this stack's.", "check_against_measurements": "This method missed its check: for six elements, differences between mean shifts were 0.32 V off, where 0.25 was allowed and predicting no change gives 0.44. That supports a large change's direction, and not its size. The other quantities are unchecked. No measured shift was compared for Ac.", "limits": "There is no silicon channel, gate metal or fixed charge, and the layer was put at the interface by hand. The potentials have no explicit long-range electrostatics. PET-MAD's energies favour large dipoles more than r²SCAN's do, so it probably exaggerates differences between layers. The slab's free faces can set its gap. The melt's height is fixed by an assumed volume for each oxide, which the added thickness mostly repeats.", "note": "This is one small glass. Its step scatters from glass to glass by 0.6 to 1.2 V, depending on the layer, so only the mean of many is a prediction. A state's shares are as the DFT code divides it among the atoms, and another division would give other shares.", "zero_of_the_shifts": "The blank only adds HfO₂ to HfO₂, which should shift nothing, yet its vacuum step lies 0.26 ± 0.05 V from that of the stack with no layer, for an unknown cause. So the zero of these shifts is unsure by about that much, and those from the blank were mostly more negative than the measured ones.", "threshold_shift_of_all_cells_V": {"mean": -0.705, "standard_error": 0.076, "cells": 128, "mean_from_the_stack_with_no_layer": -0.44}, "r2SCAN": {"vacuum_step_hafnia_less_silica_eV": -0.776, "slab_gap_eV": 3.631, "highest_filled_state_shares": {"O": 0.89, "Si": 0.02, "Hf": 0.0, "Ac": 0.09}, "lowest_empty_state_shares": {"O": 0.39, "Si": 0.0, "Hf": 0.6, "Ac": 0.0}, "threshold_shift_V": -0.576, "largest_force_left_eV_per_angstrom": 0.201, "dopants": {"Ac": {"effective_coordination_number": 4.91, "oxygen_bond_angstrom": 2.484, "share_of_its_oxygens_on_Si": 0.35, "share_of_its_oxygens_on_Hf": 0.46}}, "Si_O_Si_bridges": 44, "oxygens_on_one_Si": 8, "O_O_bonds": 0}, "structure_from_the_learned_potentials": {"cell_angstrom": [10.5, 10.5, 30.0], "elements": "O O O O Si O O Si O Si O Si O O O O O Si Si O O Si Si Si O Si O O O Si O O O Si Si O O O Si O Si O O Si O Si O O Si O O O O O Si O O O O O O Si O Si Si O O O Si O O Si O O Hf O O O O O Hf O Hf Hf O O O Hf Hf O Hf Hf O O Hf Hf O O O O O O O O O Hf O O Hf Hf O O O O O O O Hf O O O Hf Hf Hf O Hf Hf O O O Hf O O O Hf O O O Hf O Hf O Hf O Ac O Ac Ac Ac Ac Ac O O O O O O O O Ac O O O Ac", "tags": "11101010110011101010101001111111010100000111000000000001100111001111000111221212221211212222211111112212122121221211212111211122221221122111212211111111111111111111", "positions_angstrom": [[4.427, 6.946, 16.767], [8.001, 8.225, 9.92], [9.975, 2.051, 12.207], [5.884, 2.443, 5.638], [1.006, 1.651, 11.749], [0.564, 1.267, 5.553], [8.001, 3.743, 12.191], [8.22, 1.629, 8.438], [8.828, 5.866, 9.191], [4.331, 5.025, 10.424], [4.979, 0.571, 7.403], [3.121, 4.092, 7.82], [8.883, 9.393, 12.031], [0.182, 8.798, 9.957], [3.464, 9.553, 13.965], [8.508, 2.124, 5.398], [1.717, 0.959, 14.916], [9.2, 8.319, 6.015], [1.311, 7.926, 9.135], [8.0, 7.351, 5.409], [5.679, 0.981, 10.007], [5.835, 0.018, 8.656], [9.376, 8.424, 10.897], [1.862, 1.843, 8.915], [3.276, 1.653, 5.769], [4.298, 7.75, 9.231], [8.486, 2.134, 9.972], [3.239, 4.901, 9.229], [10.137, 4.227, 10.694], [3.448, 3.289, 12.715], [9.686, 6.847, 11.4], [0.901, 6.363, 9.461], [7.012, 6.582, 7.686], [10.08, 5.758, 10.199], [3.934, 6.487, 6.307], [2.82, 8.202, 9.736], [9.583, 1.3, 7.634], [5.411, 6.386, 5.613], [4.66, 1.943, 6.587], [0.157, 7.94, 5.366], [6.974, 6.236, 6.085], [1.544, 0.285, 12.399], [3.287, 1.928, 9.724], [9.055, 3.067, 11.226], [1.915, 0.639, 7.823], [9.534, 1.0, 6.031], [1.792, 3.168, 7.952], [2.84, 7.321, 5.448], [8.152, 7.243, 8.646], [7.395, 0.229, 8.25], [2.162, 9.77, 5.562], [4.149, 7.168, 7.749], [7.429, 4.682, 5.766], [3.195, 5.057, 6.532], [1.643, 8.293, 5.945], [4.493, 2.173, 12.042], [4.872, 6.579, 10.275], [9.048, 9.944, 5.764], [7.467, 2.858, 7.68], [9.781, 6.827, 14.585], [5.31, 3.73, 10.159], [0.745, 7.532, 14.663], [4.41, 3.12, 7.677], [1.981, 0.748, 6.178], [4.708, 2.228, 10.424], [0.834, 1.581, 10.118], [5.333, 9.042, 9.158], [1.963, 2.883, 12.191], [7.337, 3.072, 6.072], [9.196, 7.953, 7.618], [1.437, 8.235, 7.542], [2.001, 10.204, 13.888], [7.47, 2.077, 17.132], [9.388, 0.882, 19.194], [2.262, 0.531, 24.206], [0.51, 6.93, 24.631], [7.502, 3.349, 20.927], [2.266, 9.778, 22.622], [2.276, 3.284, 19.019], [5.763, 9.785, 22.619], [9.261, 0.532, 24.204], [5.762, 7.258, 22.82], [9.121, 9.787, 20.494], [5.762, 0.535, 24.203], [0.401, 5.591, 19.805], [5.817, 0.852, 18.838], [5.762, 2.008, 22.813], [7.569, 2.027, 19.204], [7.513, 8.372, 23.102], [7.513, 4.489, 24.576], [5.762, 5.784, 24.207], [0.514, 3.117, 23.104], [4.013, 4.489, 24.579], [1.51, 0.616, 19.334], [7.446, 7.335, 19.136], [0.46, 2.239, 18.979], [5.71, 6.104, 19.14], [3.219, 6.071, 19.758], [6.297, 7.996, 13.398], [9.184, 3.512, 18.862], [0.512, 4.487, 24.576], [9.263, 7.253, 22.81], [7.052, 0.766, 14.399], [7.515, 6.932, 24.629], [7.457, 8.573, 20.952], [7.513, 3.122, 23.102], [2.262, 7.25, 22.816], [9.049, 8.616, 18.843], [4.011, 8.37, 23.106], [9.342, 4.636, 20.542], [7.513, 9.74, 24.577], [0.511, 9.737, 24.573], [7.763, 5.878, 20.53], [2.262, 2.0, 22.815], [3.939, 0.638, 20.483], [4.121, 8.582, 20.92], [4.01, 6.93, 24.634], [5.904, 4.69, 20.533], [9.264, 2.003, 22.815], [0.556, 1.97, 17.022], [4.082, 3.566, 20.896], [2.137, 4.683, 20.468], [4.012, 3.121, 23.104], [4.119, 7.439, 18.622], [7.452, 0.586, 20.703], [2.371, 9.684, 20.442], [2.262, 5.781, 24.208], [5.762, 4.536, 22.621], [4.012, 1.68, 24.63], [4.014, 9.739, 24.58], [4.124, 2.186, 19.164], [7.511, 1.682, 24.628], [9.26, 9.781, 22.619], [0.791, 9.17, 14.365], [5.714, 9.978, 20.458], [9.263, 4.53, 22.618], [0.512, 1.679, 24.634], [7.93, 6.325, 17.51], [2.393, 2.617, 15.905], [5.827, 3.388, 18.991], [9.262, 5.783, 24.202], [0.493, 8.965, 20.94], [0.513, 8.367, 23.102], [2.265, 4.529, 22.623], [9.08, 1.955, 15.064], [1.502, 4.301, 16.012], [6.377, 4.624, 16.688], [4.153, 7.045, 14.348], [6.631, 10.399, 16.568], [0.418, 9.691, 17.238], [10.215, 5.504, 16.846], [5.884, 8.693, 18.774], [5.929, 5.406, 14.605], [8.904, 10.328, 16.27], [3.858, 2.13, 17.174], [3.802, 4.758, 11.966], [3.533, 3.277, 14.297], [0.436, 3.236, 20.972], [2.596, 8.76, 18.666], [7.895, 5.892, 13.442], [1.881, 6.803, 13.834], [0.983, 7.532, 16.312], [8.522, 4.275, 15.45], [6.62, 10.029, 12.519]]}, "structure_after_r2SCAN": {"cell_angstrom": [10.5, 10.5, 30.0], "elements": "O O O O Si O O Si O Si O Si O O O O O Si Si O O Si Si Si O Si O O O Si O O O Si Si O O O Si O Si O O Si O Si O O Si O O O O O Si O O O O O O Si O Si Si O O O Si O O Si O O Hf O O O O O Hf O Hf Hf O O O Hf Hf O Hf Hf O O Hf Hf O O O O O O O O O Hf O O Hf Hf O O O O O O O Hf O O O Hf Hf Hf O Hf Hf O O O Hf O O O Hf O O O Hf O Hf O Hf O Ac O Ac Ac Ac Ac Ac O O O O O O O O Ac O O O Ac", "tags": "11101010110011101010101001111111010100000111000000000001100111001111000111221212221211212222211111112212122121221211212111211122221221122111212211111111111111111111", "positions_angstrom": [[4.372, 6.828, 16.585], [8.02, 8.224, 9.916], [9.942, 2.103, 12.15], [5.884, 2.443, 5.638], [0.958, 1.666, 11.679], [0.564, 1.267, 5.553], [7.992, 3.882, 12.01], [8.22, 1.629, 8.438], [8.849, 5.866, 9.149], [4.324, 5.034, 10.394], [4.979, 0.571, 7.403], [3.121, 4.092, 7.82], [8.974, 9.412, 11.984], [0.213, 8.802, 9.91], [3.367, 9.674, 13.866], [8.508, 2.124, 5.398], [1.602, 1.137, 14.554], [9.2, 8.319, 6.015], [1.341, 7.92, 9.132], [8.0, 7.351, 5.409], [5.658, 1.004, 9.984], [5.835, 0.018, 8.656], [9.431, 8.422, 10.869], [1.862, 1.843, 8.915], [3.276, 1.653, 5.769], [4.315, 7.749, 9.226], [8.474, 2.125, 9.956], [3.243, 4.928, 9.195], [10.193, 4.205, 10.57], [3.394, 3.343, 12.672], [9.73, 6.841, 11.34], [0.93, 6.355, 9.402], [7.012, 6.582, 7.686], [10.114, 5.752, 10.149], [3.934, 6.487, 6.307], [2.845, 8.202, 9.738], [9.583, 1.3, 7.634], [5.411, 6.386, 5.613], [4.66, 1.943, 6.587], [0.157, 7.94, 5.366], [6.974, 6.236, 6.085], [1.479, 0.232, 12.175], [3.278, 1.922, 9.72], [9.062, 3.127, 11.151], [1.915, 0.639, 7.823], [9.534, 1.0, 6.031], [1.792, 3.168, 7.952], [2.84, 7.321, 5.448], [8.152, 7.243, 8.646], [7.395, 0.229, 8.25], [2.162, 9.77, 5.562], [4.149, 7.168, 7.749], [7.429, 4.682, 5.766], [3.195, 5.057, 6.532], [1.643, 8.293, 5.945], [4.466, 2.228, 12.036], [4.91, 6.574, 10.236], [9.048, 9.944, 5.764], [7.467, 2.858, 7.68], [9.684, 6.991, 14.468], [5.301, 3.742, 10.126], [0.691, 7.6, 14.46], [4.41, 3.12, 7.677], [1.981, 0.748, 6.178], [4.689, 2.251, 10.427], [0.776, 1.62, 10.05], [5.351, 9.039, 9.143], [1.936, 2.876, 12.122], [7.337, 3.072, 6.072], [9.196, 7.953, 7.618], [1.437, 8.235, 7.542], [1.9, 10.266, 13.711], [7.371, 2.134, 16.902], [9.271, 0.892, 18.968], [2.176, 0.576, 23.964], [0.424, 6.974, 24.388], [7.44, 3.346, 20.701], [2.18, 9.822, 22.379], [2.158, 3.297, 18.78], [5.677, 9.83, 22.376], [9.175, 0.577, 23.962], [5.677, 7.303, 22.577], [9.026, 9.783, 20.236], [5.676, 0.579, 23.96], [0.268, 5.619, 19.585], [5.703, 0.923, 18.586], [5.676, 2.053, 22.57], [7.48, 2.049, 18.926], [7.428, 8.416, 22.86], [7.427, 4.534, 24.333], [5.676, 5.829, 23.965], [0.428, 3.162, 22.862], [3.928, 4.533, 24.336], [1.299, 0.628, 19.323], [7.289, 7.366, 18.896], [0.358, 2.234, 18.772], [5.485, 6.309, 19.239], [2.923, 6.111, 19.317], [6.25, 8.271, 13.477], [9.124, 3.508, 18.603], [0.427, 4.532, 24.333], [9.177, 7.298, 22.567], [7.033, 0.991, 14.166], [7.43, 6.976, 24.387], [7.359, 8.59, 20.725], [7.427, 3.166, 22.859], [2.177, 7.295, 22.574], [8.943, 8.591, 18.615], [3.925, 8.414, 22.864], [9.246, 4.63, 20.291], [7.427, 9.784, 24.335], [0.425, 9.782, 24.33], [7.696, 5.877, 20.247], [2.177, 2.045, 22.572], [3.833, 0.67, 20.218], [4.032, 8.603, 20.701], [3.924, 6.975, 24.392], [5.852, 4.723, 20.314], [9.178, 2.048, 22.572], [0.603, 1.728, 16.884], [3.99, 3.641, 20.65], [2.019, 4.711, 20.201], [3.926, 3.165, 22.861], [3.99, 7.472, 18.361], [7.338, 0.581, 20.43], [2.269, 9.686, 20.214], [2.176, 5.825, 23.965], [5.676, 4.581, 22.378], [3.926, 1.725, 24.388], [3.928, 9.783, 24.337], [4.066, 2.251, 18.918], [7.426, 1.726, 24.385], [9.174, 9.826, 22.377], [0.714, 9.272, 14.283], [5.601, 10.017, 20.176], [9.178, 4.575, 22.376], [0.426, 1.723, 24.391], [7.629, 6.287, 17.312], [2.2, 2.629, 15.718], [5.753, 3.485, 18.743], [9.176, 5.828, 23.959], [0.395, 8.91, 20.731], [0.428, 8.411, 22.859], [2.179, 4.574, 22.38], [9.087, 2.118, 14.953], [0.878, 4.024, 15.652], [6.1, 4.534, 16.299], [4.047, 7.208, 14.168], [6.52, 10.417, 16.223], [0.297, 9.664, 17.021], [9.972, 5.642, 16.648], [5.778, 8.77, 18.482], [5.731, 5.484, 14.242], [8.796, 10.375, 16.054], [3.768, 2.269, 16.952], [3.721, 4.785, 11.885], [3.444, 3.42, 14.252], [0.354, 3.272, 20.75], [2.56, 8.9, 18.391], [7.782, 6.042, 13.294], [1.75, 6.958, 13.471], [1.068, 7.483, 16.072], [8.309, 4.437, 15.208], [6.704, 10.172, 12.348]]}, "run_times": ["melt and quench of 2 cells with the learned potential PET-MAD, 64 runs (164 atoms): 2,915 to 5,634 s each on 4 vCPUs (AMD EPYC, Intel Xeon).", "r²SCAN relaxation, 128 runs (164 atoms): 361 to 2,056 s each on 16 vCPUs (AMD EPYC, Intel Xeon).", "HSE06 single point, 4 runs (164 atoms): 862 to 1,192 s each on 16 vCPUs (AMD EPYC)."]}